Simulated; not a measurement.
{"formula": "Tl6I5Br", "space_group": "C2/m", "property": "spin–orbit splittings at the band edges", "method": {"name": "r²SCAN with spin–orbit coupling", "program": "dft", "known_error": "In our tests on 11 semiconductors with no atom heavier than tellurium, r²SCAN's split-off energies were typically 5% under the measured ones (in Carrier and Wei, arXiv:cond-mat/0403409), while its gaps are usually too narrow, and its spin splittings have had only one test against measurement (Sakano et al., arXiv:1205.3005)."}, "notes": ["The bands, and so the gap, were made self-consistent with spin–orbit coupling, with no atom moved.", "The crystal has an inversion, which with time reversal keeps every level twofold, so no band's spins are split.", "Coordinates of k are in the reciprocal axes of the conventional cell.", "The remaining notes are on the crystal's structure and ground state.", "Without spin–orbit coupling, the gap in r²SCAN+rVV10 of a halide of Tl or Pb is typically about 10% too narrow.", "With spin–orbit coupling a gap in r²SCAN+rVV10 is usually too narrow, so it needn't be nearer the real one than the gap without."], "values": {"r²SCAN_gap_without_the_coupling_eV": 2.32, "r²SCAN_gap_with_the_coupling_eV": 1.97, "valence_top_at": "zone-boundary point k = (0.5, 0.5, −0.5)", "conduction_bottom_at": "Γ", "valence_spin_splitting_meV": 0, "valence_spin_splitting_coefficient_α_eV_Å": 0, "conduction_spin_splitting_meV": 0, "conduction_spin_splitting_coefficient_α_eV_Å": 0}, "structure": {"cell": {"a": 8.412, "b": 14.686, "c": 8.444, "beta": 109.77}, "sites": [["Tl", "4i", 0.2644, 0, 0.7504], ["Tl", "8j", 0.2394, 0.3392, 0.7405], ["I", "2a", 0, 0, 0], ["I", "4g", 0, 0.3244, 0], ["I", "4h", 0, 0.1625, 0.5], ["Br", "2d", 0, 0.5, 0.5]], "relaxed_in": "r²SCAN+rVV10", "starting_structure": "a calculated one from the Alexandria database"}, "ground_state": {"method": "r²SCAN+rVV10", "program": "dft", "energy_above_hull_meV_per_atom": 25, "magnetic_order": "none"}, "notes_on_the_results": {"notes": ["Without the coupling, neither edge is a threefold level that lies clear of the other bands, so no split-off energy is given."]}, "run_times": {"this_property": ["r²SCAN single point (12 atoms, 3×3×3 k-mesh): 11 s on 4 vCPUs (Intel Xeon).", "r²SCAN single point (12 atoms, 100 k-points): 15 s on 16 vCPUs (Intel Xeon).", "r²SCAN single point with band energies, 2 runs (12 atoms, 3×3×3 k-mesh): 14 s (bands at 37 k-points) and 21 s (bands at 75 k-points) on 16 vCPUs (Intel Xeon).", "r²SCAN+SOC single point with band energies (12 atoms, 3×3×3 k-mesh, with a search for the band edges over many further k-points): 26 s on 16 vCPUs (Intel Xeon).", "Together these used 21 vCPU-minutes."]}}